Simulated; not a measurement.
{"material": "TiN(001) on LaScO₃(010) (orthorhombic perovskite structure)", "family": "metal films on oxides and halides", "design": {"metal": "TiN(001)", "substrate": "LaScO3(010)"}, "interface": "TiN(001) on LaScO₃(010) (orthorhombic perovskite structure)", "metal_structure": "rock salt", "model": "A clean film on a clean face, at 0 K. It is strained to a common cell with at least six of its atoms to a layer, and never to a smaller one or a multiple of that, even where the two lattices match, so it usually meets the face at many different sites. The work of adhesion is the work to part them, or twice the metal's surface energy if that is less. The contact angle follows from it by the Young–Dupré equation.", "method": "r²SCAN+rVV10 with PAW at 450 eV, in the DFT code. The learned potential PET-MAD searched for the face's reconstruction and the film's placing, and DFT relaxed the lowest that it found, with the ceramic's lower half held and the film's outer layers rigid. There is no dipole correction. The ceramic's surface energy is that of the lowest reconstruction that PET-MAD found in short searches of the face's smallest cell and of larger ones, by r²SCAN+rVV10, with its own PAW datasets and a smooth cutoff centred on 540 eV. It was relaxed on the slab's top, and the underside's share was taken off, so that the value is for a slab with it on both faces. A longer search might lower it. The metal's surface energy is for the film's own strain, by r²SCAN+rVV10, with its own PAW datasets and a smooth cutoff centred on 510 eV. The crystal was strained in the plane as the film is, and its planes' spacing was relaxed. A slab of eight such planes, with one cell in the plane and so no room to reconstruct, was relaxed, and counted from that crystal. With no strain that method gives 1.77 J/m², against 1.78 at 450 eV in the DFT code. Each material's crystal, the ceramic's surface energy and an insulator's band edges were calculated once beforehand, and aren't among this design's timed runs. The crystals and edges are from the DFT code.", "check_against_measurements": {"summary": "The work of adhesion was compared with published wetting, mostly read at second hand (Harding 1970, Ogino 1973, Li 1992, Gladkikh 2015, and others). Nearly all is of liquid drops, whose works were divided by 0.78, the median ratio of the liquids' measured tensions to the calculated surface energies. On 46 pairs, changes were 0.73 J/m² off, against 0.84 for predicting none, but changes of substrate alone were no better than predicting none, and Fe, Co and Ni on silica came out about 1 J/m² too low. So the least change is supported only for a change of metal. A single contact angle, fitted to all pairs, does better, at 0.60. Pairs that reacted in the laboratory were left out, though some are allowed here, such as Ti on MgO. The angle was not scored, and the height and the barrier are unchecked. Three pairs that were found later, on Y₂O₃ and BaTiO₃, were missed by 0.4 to 0.6 J/m², and leave those figures nearly as they are. Only 16 of the listed crystals were compared, so the rest are unchecked, as are films of Sb, Bi and compounds.", "properties": {"work of adhesion": {"bar": "missed, with an error in a change of 0.73 J/m² where at most 0.45 was allowed, and 73% of signs right where 80% were needed", "least_change_taken_as_resolved": "0.8 J/m²"}}, "failed": {"a work of adhesion's change between two substrates": "an error in a change of 0.68 J/m², against a bar of 0.45 and 0.60 for predicting no change"}}, "warnings": ["This face is polar, so half of its outermost plane was moved to the slab's other side. A real one may be compensated otherwise.", "The film is perfectly ordered, and none of its elements is let gather at a face. Its contact angle is only formal."], "caution": "Some of these results are doubtful; see the notes after them.", "work_of_adhesion_J_per_m2": null, "work_to_part_J_per_m2": null, "work_to_part_before_sides_relax_J_per_m2": null, "work_to_part_by_PET_MAD_J_per_m2": null, "given_back_as_sides_relax_J_per_m2": null, "contact_angle_degrees": null, "metal_surface_energy_J_per_m2": 1.53, "ceramic_surface_energy_mean_of_both_faces_J_per_m2": 1.75, "first_layer_above_highest_ceramic_atom_angstrom": 2.15, "first_layer_to_nearest_ceramic_atom": {"N–Sc": {"least_angstrom": 2.13, "mean_angstrom": 3.45, "film_atoms": 4, "film_atoms_near_the_least": 1, "near_means_within_angstrom": 0.35}, "N–O": {"least_angstrom": 2.9, "mean_angstrom": 2.96, "film_atoms": 4, "film_atoms_near_the_least": 4, "near_means_within_angstrom": 0.35}, "N–La": {"least_angstrom": 3.91, "mean_angstrom": 4.31, "film_atoms": 4, "film_atoms_near_the_least": 2, "near_means_within_angstrom": 0.35}, "Ti–Sc": {"least_angstrom": 2.85, "mean_angstrom": 2.97, "film_atoms": 4, "film_atoms_near_the_least": 4, "near_means_within_angstrom": 0.35}, "Ti–O": {"least_angstrom": 2.02, "mean_angstrom": 2.83, "film_atoms": 4, "film_atoms_near_the_least": 2, "near_means_within_angstrom": 0.35}, "Ti–La": {"least_angstrom": 4.18, "mean_angstrom": 4.34, "film_atoms": 4, "film_atoms_near_the_least": 3, "near_means_within_angstrom": 0.35}}, "in_the_top_angstrom_of_a_cell_of_the_bare_face": "1 Sc and 2 O, for the reconstruction under the film", "area_angstrom2": 32.7, "film_principal_strains": [-0.0334, -0.052], "angle_as_laid_between_film_shortest_in_plane_bond_and_face_shortest_repeat_degrees": 45.6, "k_mesh": [5, 5, 1], "electron_barrier_with_HSE06_edges_eV": null, "ceramic_HSE06_gap_on_its_mesh_eV": 5.86, "barrier_range_over_the_middle_atoms_eV": null, "barrier_definition": "The bulk's HSE06 conduction edge, lined up on the electrostatic potential at the slab's middle atoms, less the slab's r²SCAN+rVV10 Fermi level. The range is the span of those atoms' line-ups. That span is between single sites of a thin, relaxed slab, and isn't the mean's error. In 173 test designs the innermost atoms alone moved the mean by at most about 0.25 eV.", "bulk_HSE06_and_r2SCAN_edges_seconds_on_16_CPUs": 309, "crystals": ["LaScO₃ is indexed in Pnma, with a = 5.776 Å, b = 8.071 Å, c = 5.665 Å, as DFT relaxed it. It started from the Crystallography Open Database's entry 1532823, which PET-MAD relaxed first."], "structure_relaxed_by_PET_MAD": {"cell_angstrom": [[5.665, 0.0, 0.0], [0.0, 5.776, 0.0], [0.0, 0.0, 35.466]], "elements": ["Sc", "O", "O", "La", "La", "O", "O", "O", "O", "Sc", "Sc", "O", "O", "La", "La", "O", "O", "O", "O", "Sc", "Sc", "O", "O", "La", "La", "O", "O", "O", "O", "Sc", "Sc", "O", "O", "La", "La", "O", "O", "O", "O", "Sc", "Ti", "Ti", "Ti", "Ti", "N", "N", "N", "N", "Ti", "Ti", "Ti", "Ti", "N", "N", "N", "N", "Ti", "Ti", "Ti", "Ti", "N", "N", "N", "N", "Ti", "Ti", "Ti", "Ti", "N", "N", "N", "N"], "positions_angstrom": [[2.74, 2.979, 5.5], [1.393, 1.767, 5.837], [1.782, 4.508, 5.894], [2.696, 0.258, 7.429], [0.179, 3.242, 7.424], [3.546, 2.675, 7.278], [4.959, 5.476, 7.501], [1.659, 4.567, 9.017], [1.191, 1.709, 8.992], [2.867, 2.889, 9.463], [5.61, 0.015, 9.402], [3.99, 1.208, 9.883], [4.49, 4.072, 9.923], [2.88, 5.53, 11.47], [5.61, 2.636, 11.471], [2.289, 3.058, 11.447], [0.55, 0.185, 11.461], [4.507, 4.068, 13.063], [3.99, 1.18, 13.063], [0.0, 0.0, 13.481], [2.832, 2.888, 13.481], [1.174, 1.684, 13.93], [1.66, 4.574, 13.912], [2.758, 0.249, 15.477], [0.063, 3.128, 15.476], [3.396, 2.683, 15.539], [5.094, 5.582, 15.53], [1.643, 4.579, 17.032], [1.155, 1.692, 17.081], [2.776, 2.886, 17.574], [0.027, 5.782, 17.498], [4.029, 1.214, 18.089], [4.464, 4.133, 18.079], [3.024, 5.417, 19.606], [5.548, 2.608, 19.58], [2.107, 3.237, 19.52], [0.743, 0.233, 19.55], [4.542, 4.087, 21.282], [4.389, 1.142, 21.342], [5.75, 5.574, 21.36], [7.175, 1.205, 23.746], [7.177, 4.035, 23.732], [9.955, 1.203, 23.42], [9.973, 4.04, 23.408], [8.54, -0.269, 23.432], [8.555, 2.623, 23.455], [5.761, -0.264, 23.484], [5.759, 2.619, 23.509], [8.592, 2.622, 25.711], [8.588, -0.268, 25.683], [5.72, 2.622, 25.702], [5.726, -0.267, 25.668], [7.158, 1.178, 25.729], [7.159, 4.063, 25.722], [9.989, 1.176, 25.656], [9.989, 4.066, 25.648], [7.155, 1.179, 27.854], [7.155, 4.067, 27.854], [9.988, 1.179, 27.854], [9.988, 4.067, 27.854], [8.572, -0.265, 27.854], [8.572, 2.623, 27.854], [5.739, -0.265, 27.854], [5.739, 2.623, 27.854], [8.572, 2.623, 29.966], [8.572, -0.265, 29.966], [5.739, 2.623, 29.966], [5.739, -0.265, 29.966], [7.155, 1.179, 29.966], [7.155, 4.067, 29.966], [9.988, 1.179, 29.966], [9.988, 4.067, 29.966]]}, "structure_relaxed_by_DFT": {"cell_angstrom": [[5.665, 0.0, 0.0], [0.0, 5.776, 0.0], [0.0, 0.0, 35.466]], "elements": ["Sc", "O", "O", "La", "La", "O", "O", "O", "O", "Sc", "Sc", "O", "O", "La", "La", "O", "O", "O", "O", "Sc", "Sc", "O", "O", "La", "La", "O", "O", "O", "O", "Sc", "Sc", "O", "O", "La", "La", "O", "O", "O", "O", "Sc", "Ti", "Ti", "Ti", "Ti", "N", "N", "N", "N", "Ti", "Ti", "Ti", "Ti", "N", "N", "N", "N", "Ti", "Ti", "Ti", "Ti", "N", "N", "N", "N", "Ti", "Ti", "Ti", "Ti", "N", "N", "N", "N"], "positions_angstrom": [[2.74, 2.979, 5.5], [1.393, 1.767, 5.837], [1.782, 4.508, 5.894], [2.696, 0.258, 7.429], [0.179, 3.242, 7.424], [3.546, 2.675, 7.278], [4.959, 5.476, 7.501], [1.659, 4.567, 9.017], [1.191, 1.709, 8.992], [2.867, 2.889, 9.463], [5.61, 0.015, 9.402], [3.99, 1.208, 9.883], [4.49, 4.072, 9.923], [2.88, 5.53, 11.47], [5.61, 2.636, 11.471], [2.289, 3.058, 11.447], [0.55, 0.185, 11.461], [4.507, 4.068, 13.063], [3.99, 1.18, 13.063], [0.0, 0.0, 13.481], [2.832, 2.888, 13.481], [1.162, 1.703, 13.899], [1.669, 4.592, 13.881], [2.76, 0.253, 15.481], [0.052, 3.133, 15.476], [3.384, 2.704, 15.52], [5.093, 5.602, 15.513], [1.632, 4.574, 17.001], [1.146, 1.69, 17.062], [2.764, 2.884, 17.565], [0.024, 5.774, 17.493], [4.005, 1.19, 18.052], [4.463, 4.108, 18.042], [3.017, 5.418, 19.615], [5.534, 2.598, 19.581], [2.081, 3.234, 19.477], [0.72, 0.22, 19.502], [4.496, 4.092, 21.272], [4.385, 1.133, 21.319], [5.776, 5.552, 21.329], [7.218, 1.204, 23.605], [7.22, 4.049, 23.608], [10.002, 1.208, 23.334], [10.016, 4.042, 23.326], [8.623, -0.266, 23.519], [8.591, 2.628, 23.451], [5.776, -0.26, 23.453], [5.783, 2.626, 23.512], [8.616, 2.626, 25.652], [8.611, -0.263, 25.672], [5.742, 2.625, 25.664], [5.739, -0.261, 25.542], [7.173, 1.176, 25.64], [7.174, 4.076, 25.639], [10.008, 1.183, 25.639], [10.009, 4.069, 25.636], [7.168, 1.182, 27.822], [7.168, 4.07, 27.822], [10.0, 1.182, 27.822], [10.0, 4.07, 27.822], [8.584, -0.262, 27.822], [8.584, 2.626, 27.822], [5.752, -0.262, 27.822], [5.752, 2.626, 27.822], [8.584, 2.626, 29.935], [8.584, -0.262, 29.935], [5.752, 2.626, 29.935], [5.752, -0.262, 29.935], [7.168, 1.182, 29.935], [7.168, 4.07, 29.935], [10.0, 1.182, 29.935], [10.0, 4.07, 29.935]]}, "notes_on_the_results": {"warnings": ["The film wasn't laid on the reconstruction whose surface energy is given, but on a costlier one. On the lower one its height, its structure and any barrier could differ a good deal.", "To fit the cell, the film's area is reduced by over 5%. The metal's surface energy is that strained film's. The comparison with measurements used unstrained ones, so it doesn't test this one."], "why_null": "Values of work_of_adhesion_J_per_m2, work_to_part_J_per_m2, work_to_part_before_sides_relax_J_per_m2, work_to_part_by_PET_MAD_J_per_m2, given_back_as_sides_relax_J_per_m2, contact_angle_degrees, electron_barrier_with_HSE06_edges_eV and barrier_range_over_the_middle_atoms_eV that aren't known to be sound are left out."}, "run_times": ["search of a film's placings with PET-MAD (72 atoms): 59 s on 16 vCPUs (AMD EPYC).", "r²SCAN+rVV10 relaxation of a slab, 5 runs (32 to 72 atoms): 55 to 266 s each on 16 vCPUs (AMD EPYC, Intel Xeon).", "r²SCAN+rVV10 levels of a slab (72 atoms): 51 s on 16 vCPUs (AMD EPYC).", "r²SCAN+rVV10 relaxation of a metal's crystal and slab, 2 runs (16 atoms): 36 to 81 s each on 16 vCPUs (AMD EPYC, Intel Xeon)."]}